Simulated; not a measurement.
{"formula": "RhSn2", "space_group": "I4/mcm", "property": "a structure, formation energy and energy above competing phases from up to four learned potentials", "method": {"name": "a look by learned potentials, starting from the crystal as relaxed in r²SCAN", "program": "UPET 0.3.1; MACE 0.3.16; ASE 3.30", "run_in": "the learned potential PET-MAD", "as_run": ["Learned potentials relaxed the crystal again, with its symmetry kept, so the structure and all values here come from their relaxations and not from DFT's. They give no moments and no gap. This is PET-MAD's structure."], "in_general": "Up to four learned potentials, and not DFT, relax the crystal, its elements and its likeliest competing phases: PET-MAD 1.6 and PET-OMATPES, which learned r²SCAN, and PET-OMat and MACE-MPA-0, which learned PBE. The first that suits it gives the values. None has dispersion or tells magnetic orders apart. For nine in ten dense, nonmagnetic crystals, volume was within 1% of r²SCAN's, and energy above competing phases within 25 meV per atom. ASE relaxes each structure, and our own scripts compare their energies. A gas is taken as a solid, with a fixed correction to r²SCAN's gas in the potentials that learned that functional."}, "notes": ["potential | learned from | space group | volume (Å³ per atom) | formation energy (eV per atom) | height above the lowest mixture (meV per atom) | height above the formula's lowest other listed structure (meV per atom)", "Fixed settings of the potentials' relaxations of a crystal and its competing phases, unless a run says otherwise: BFGS moves the atoms and the cell together, in steps of up to 0.15 Å, until the forces are under 0.003 eV/Å or ten energies in a row lie within 0.04 meV per atom. It stops after 300 steps, or fewer in a cell of over 20 atoms, and has then settled only if its energy moved by under 2 meV per atom in the last fifth of those steps."], "structure": {"cell": {"a": 6.435, "c": 5.71}, "sites": [["Rh", "4a", 0, 0, 0.25], ["Sn", "8h", 0.1623, 0.6623, 0]], "relaxed_in": "r²SCAN", "starting_structure": "a measured one from the Crystallography Open Database"}, "values": {"volume_in_a_learned_potential_at_its_own_relaxed_structure_in_Å³_per_atom": 19.72, "formation_energy_in_a_learned_potential_at_its_own_relaxed_structures_in_eV_per_atom": -0.351, "energy_above_competing_phases_in_a_learned_potential_at_its_own_relaxed_structures_in_meV_per_atom": 64}, "notes_on_the_results": {"notes": ["Learned potentials relaxed the crystal again, with its symmetry kept, so the structure and all values here come from their relaxations and not from DFT's. They give no moments and no gap. This is PET-MAD's structure.", "Relaxed RhSn₂: space group I4/mcm, 6 atoms in the primitive cell, 19.72 Å³ per atom, 9.55 g/cm³", "{\"group\": \"I4/mcm\", \"cell\": {\"a\": 6.428, \"c\": 5.727}, \"sites\": [[\"Rh\", \"4a\", 0, 0, 0.25], [\"Sn\", \"8h\", 0.1635, 0.6635, 0]]}", "Neighbours: Rh has 8 Sn at 2.80 Å and 2 Rh at 2.86 Å. Sn has 4 Rh at 2.80 Å and 11 Sn at 2.97 to 3.55 Å.", "PET-MAD | r²SCAN | I4/mcm | 19.72 | −0.351 | 26 | 64", "PET-OMATPES | r²SCAN | I4/mcm | 19.74 | −0.350 | 15 | 57", "PET-OMat | PBE | I4/mcm | 20.23 | −0.406 | −11 | 12", "MACE-MPA-0 | PBE | I4/mcm | 20.13 | −0.416 | 7 | 14", "Each potential's energies are on its own scale. It relaxed the elements too, and the listed phases that were likeliest to compete: 8 compounds of other formulas and 2 other structures of this formula. In PET-MAD the energy above these competing phases is 64 meV per atom, which is the height above the lowest other listed structure.", "In each potential, the lowest mixture is 71% Rh₃Sn₇ (structure by analogy, space group Im-3m) and 29% Rh₅Sn₇ (structure by analogy, space group I4mm), by atoms. In PET-MAD, PET-OMATPES and PET-OMat, the formula's lowest other listed structure is RhSn₂ (structure by analogy, space group Fm-3m). In MACE-MPA-0, it is RhSn₂ (from the Materials Project, space group Cmce).", "Relaxing the crystal took 6 steps in PET-MAD, 5 steps in PET-OMATPES (from PET-MAD's result), 9 steps in PET-OMat and 10 steps in MACE-MPA-0."]}, "run_times": {"this_calculation": ["The learned potentials MACE-MPA-0, PET-MAD, PET-OMat and PET-OMATPES, relaxation in each, 15 runs: from 12 s (6 atoms) to 27 s (32 atoms) on 4 vCPUs, summing to 5.4 min."]}}